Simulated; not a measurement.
{"formula": "CuCr4VSe8", "space_group": "F-43m", "property": "magnetic ground state among collinear orders", "method": {"name": "r²SCAN", "program": "dft", "known_error": "On insulators without a U in our tests, it told rightly whether a magnet has a net moment or is an antiferromagnet in 124 of 135, missed measured ordered moments by 0.4 μB on average, and gave an order to 9 of 22 that really have none. Its competing phases and elements may have used one too. Put on one zero, their energies agreed within 0.13 meV per atom in nine of ten, but about one magnetic run in fifty ended in another state."}, "notes": ["The moments are spins alone, and a site's is that within a sphere whose radius is about 0.4 of its atom's shortest bond.", "A label such as Se1 counts that element's sites, in the structure's order."], "caution": "Some of these results are doubtful; see the notes after them.", "values": {"magnetic_order": "ferromagnetic", "kind_of_order_is_decided_in_this_method": true, "net_moment_μB_per_formula_unit": 14.0, "magnetisation_T": 0.56, "site_moments_μB": {"Cu": -0.11, "Cr": 2.96, "V": 1.96, "Se1": -0.12, "Se2": -0.13}, "list_of_orders": [{"order": "parallel spins", "energy_meV_per_magnetic_atom": 0}, {"order": "spins opposed in none of the Cr–Cr pairs at 3.62 Å, 2/3 at 3.81 Å and 1/3 of the Cr–V pairs at 4.37 Å", "energy_meV_per_magnetic_atom": 32}, {"order": "spins opposed in none of the Cr–Cr pairs at 3.62 Å, 2/3 at 3.81 Å and 2/3 of the Cr–V pairs at 4.37 Å", "energy_meV_per_magnetic_atom": 51}, {"order": "Cr opposed to V (spins opposed in none of the Cr–Cr pairs at 3.62 Å, none at 3.81 Å and all of the Cr–V pairs at 4.37 Å)", "energy_meV_per_magnetic_atom": 57}]}, "structure": {"cell": {"a": 10.51}, "sites": [["Cu", "4a", 0, 0, 0], ["Cr", "16e", 0.6281, 0.6281, 0.6281], ["V", "4c", 0.25, 0.25, 0.25], ["Se", "16e", 0.3837, 0.3837, 0.3837], ["Se", "16e", 0.8671, 0.8671, 0.8671]], "relaxed_in": "r²SCAN", "starting_structure": "a calculated one from the Open Quantum Materials Database"}, "ground_state": {"method": "r²SCAN", "program": "dft", "energy_above_hull_meV_per_atom": 19}, "notes_on_the_results": {"notes": ["By their coarse meshes of k-points, the list's energies can be several meV off.", "This is the lowest state found from nine collinear starts. The list's distances and energies, per Cr or V atom, are from rougher runs with fewer k-points, on the structure relaxed from parallel spins. With the two compared states relaxed and with the full k-points, the best other state lies 32 meV per Cr or V atom higher. The list leaves out further states, from +53 up.", "Without a U, the gap in r²SCAN of a compound with moments on an open d shell can be several times too narrow."]}}